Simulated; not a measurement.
{"formula": "Cs2U2W2O13", "space_group": "P-1", "property": "effective masses", "method": {"name": "r²SCAN without spin–orbit coupling or phonons, as the bare bands' conductivity masses, averaged over each edge's carriers at 300 K", "program": "The DFT code and BoltzTraP2 26.3.1"}, "notes": ["A carrier's mass is the harmonic mean over directions.", "The distance to the next band is the least at one k-point, among the states within 0.1 eV of the edge.", "Values are capped at 50 mₑ. A heavier mass is only rough, and the interpolation's noise can make it far too light.", "In reality an actinide's 5f bands are much changed by spin–orbit coupling and by correlation, which are left out, so the figures for any edge that is made of them are only a rough guide.", "Coordinates of k are in the reciprocal axes of the conventional cell.", "The remaining notes are on the crystal's structure and ground state.", "Where empty 5f levels set the gap, that in r²SCAN can be far narrower than a hybrid functional's, and we haven't tested it against measurement.", "With spin–orbit coupling a gap in r²SCAN is usually too narrow, so it needn't be nearer the real one than the gap without."], "caution": "Some of these results are doubtful; see the notes after them.", "values": {"electron_mass_mₑ": 2.3, "electron_masses_by_direction_mₑ": {"along [01−1]": 1.2, "at 4° from [011]": 2.1, "normal to the bc plane": "over 50"}, "electron_density_of_states_mass_mₑ": 4.1, "effective_density_of_conduction_states_at_300_K_per_cm3": 2.1e+20, "conduction_bottom_at": "zone-boundary point k = (0.5, 0, 0)", "distance_to_the_next_conduction_band_eV": 0.06, "hole_mass_mₑ": 7.3, "hole_masses_by_direction_mₑ": {"at 10° from [01−1]": 4.2, "at 14° from [011]": 6.3, "normal to the bc plane": "over 50"}, "hole_density_of_states_mass_mₑ": 12, "effective_density_of_valence_states_at_300_K_per_cm3": 9.9e+20, "valence_top_at": "near k = (0.26, 0, −0.07)", "distance_to_the_next_valence_band_eV": 0.0}, "structure": {"cell": {"a": 7.773, "b": 9.614, "c": 10.308, "alpha": 90.79, "beta": 94.33, "gamma": 109}, "sites": [["Cs", "2i", 0.0831, 0.377, 0.3187], ["Cs", "2i", 0.0922, 0.876, 0.1433], ["U", "2i", 0.4904, 0.6864, 0.9281], ["U", "2i", 0.502, 0.8142, 0.5741], ["W", "2i", 0.355, 0.4009, 0.7042], ["W", "2i", 0.3643, 0.0309, 0.7856], ["O", "2i", 0.1322, 0.3972, 0.666], ["O", "2i", 0.1503, 0.9229, 0.8286], ["O", "2i", 0.246, 0.62, 0.9277], ["O", "2i", 0.2605, 0.7399, 0.5303], ["O", "2i", 0.2563, 0.1161, 0.3814], ["O", "2i", 0.2641, 0.2411, 0.0727], ["O", "2i", 0.2859, 0.1951, 0.7454], ["O", "2i", 0.4456, 0.0438, 0.6143], ["O", "2i", 0.4674, 0.8731, 0.7915], ["O", "2i", 0.4609, 0.4324, 0.8807], ["O", "2i", 0.4612, 0.3629, 0.5655], ["O", "2i", 0.4724, 0.6097, 0.7048], ["O", "2i", 0.4858, 0.8668, 0.0791]], "relaxed_in": "r²SCAN", "starting_structure": "a measured one from the Crystallography Open Database"}, "ground_state": {"method": "r²SCAN", "program": "dft", "energy_above_hull_meV_per_atom": 0, "magnetic_order": "none"}, "notes_on_the_results": {"notes": ["The conduction band comes within 0.02 eV of its bottom at Γ too.", "Electrons, whose edge lies at the zone-boundary point k = (0.5, 0, 0): 1.21 mₑ along [01−1], 2.08 at 4° from [011] and 11000 normal to the bc plane, with a harmonic mean of 2.30. Their band comes within 0.02 eV of that edge at Γ, where the gap counts as direct. Their density-of-states mass, with all bands and valleys, is 4.07 mₑ. At the edge's own wavevector, the next band lies 0.16 eV higher. Among the states within 0.1 eV of the edge, that vertical distance falls to about 0.06 eV.", "The valence band comes within 0.02 eV of its top at Γ too.", "Holes, whose edge lies at a point near k = (0.26, 0, −0.07): 4.17 mₑ at 10° from [01−1], 6.26 at 14° from [011] and 71 normal to the bc plane, with a harmonic mean of 7.25. Their band comes within 0.02 eV of that edge at Γ, where the gap counts as direct. Their density-of-states mass, with all bands and valleys, is 11.6 mₑ. At the edge's own wavevector, the next band lies 0.12 eV lower. Among the states within 0.1 eV of the edge, that vertical distance falls to zero.", "HSE06 puts the valence top at zone-boundary point k = (0.5, 0, 0), so the holes' masses may differ from these.", "The remaining notes are on the crystal's structure and ground state.", "The ground state's band edges weren't searched for again with spin–orbit coupling, so its gap with that may be too wide."], "on_the_method": {"known_error": "We have no test on bands as narrow as its holes', whose masses depend strongly on the functional, and whose real carriers often hop as small polarons."}}, "run_times": {"this_property": ["r²SCAN single point with band energies, 6 runs (38 atoms, 18 k-points): from 18 s (bands at 1 k-point) to 1.9 min (bands at 320 k-points) on 16 vCPUs (AMD EPYC), summing to 6.4 min.", "BoltzTraP2, band interpolation and Boltzmann transport (38 atoms, 19 bands, 560 irreducible k-points): 6 s on 4 vCPUs (Intel Xeon).", "Together these used 1.7 vCPU-hours."]}}